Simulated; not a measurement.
{"material": "amorphous Fe₆₃Co₂₆P₁₁", "nominal_atomic_percent": {"Co": 26.0, "Fe": 63.0, "P": 11.0}, "how_its_cells_were_made": "The learned potential PET-OMat-S 1.0 cooled 4 melts of about 100 atoms (starting temperature 1600 to 1700 K) at 17 to 19 K/ps, with its pressure corrected to DFT's, to 45% of their starting temperature, and then to 300 K in a few ps. VASP, in r²SCAN at one k-point, with collinear spin from a ferromagnetic start, then relaxed each glass's atoms and volume at 0 K. So fast a quench leaves more disorder than a real glass has, and the composition may really crystallise or unmix.", "cell": "Number 4 of 4. One cell's values scatter about the glass's.", "atoms_in_the_cell": {"Co": 27, "Fe": 65, "P": 11}, "structure": {"method": "A learned potential's quench, relaxed in r²SCAN by VASP.", "cubic_cell_side_angstrom": 10.657, "positions_angstrom": {"Co": [[4.7, 3.7, 9.7], [0.12, 8.08, 6.15], [9.45, 4.08, 9.39], [8.95, 0.63, 3.46], [2.51, 8.54, 9.5], [4.69, 5.36, 0.95], [4.89, 3.47, 7.42], [9.2, 10.01, 1.47], [10.59, 0.94, 9.08], [8.29, 6.41, 2.71], [2.77, 2.77, 8.35], [6.34, 8.05, 8.95], [7.75, 6.06, 8.87], [3.57, 5.29, 7.87], [0.43, 3.43, 4.9], [6.94, 10.43, 8.18], [6.77, 6.82, 0.43], [7.07, 10.08, 2.73], [4.79, 2.27, 5.46], [0.47, 4.92, 0.33], [3.88, 1.5, 10.04], [1.12, 4.77, 8.48], [4.16, 10.42, 5.34], [1.54, 1.4, 0.25], [0.64, 7.11, 10.16], [2.15, 0.23, 8.66], [0.85, 7.25, 3.74]], "Fe": [[2.56, 6.86, 5.64], [7.23, 2.57, 3.52], [3.98, 9.56, 2.71], [5.1, 3.68, 3.58], [0.94, 10.56, 2.29], [5.4, 5.87, 9.35], [2.06, 8.22, 1.32], [6.74, 4.86, 2.24], [7.37, 1.34, 1.34], [4.68, 9.82, 9.22], [5.17, 0.22, 0.97], [8.76, 10.12, 5.78], [1.1, 3.17, 2.22], [6.19, 1.59, 9.65], [5.26, 2.82, 1.24], [2.6, 3.7, 0.09], [2.71, 9.27, 7.0], [2.13, 5.02, 4.05], [8.75, 4.49, 4.36], [6.53, 5.81, 4.53], [0.47, 2.39, 7.19], [4.5, 7.94, 0.35], [7.12, 3.9, 8.25], [3.23, 1.61, 1.9], [4.37, 5.91, 3.25], [9.96, 6.4, 8.26], [2.88, 6.1, 10.01], [10.49, 5.25, 2.77], [6.11, 6.43, 6.95], [8.18, 8.16, 7.45], [0.35, 8.88, 8.44], [2.4, 1.25, 6.16], [9.05, 2.07, 5.44], [6.94, 4.24, 10.61], [8.58, 1.72, 7.79], [2.27, 4.0, 6.35], [4.14, 7.55, 7.98], [8.91, 8.26, 9.94], [6.82, 9.46, 0.14], [5.94, 7.66, 2.59], [6.79, 0.68, 5.3], [0.33, 10.56, 6.65], [7.53, 8.06, 4.97], [0.5, 1.02, 4.5], [5.21, 1.09, 3.34], [9.41, 4.08, 6.99], [5.71, 9.11, 6.72], [4.42, 4.95, 5.59], [1.7, 6.92, 7.82], [10.03, 1.55, 1.1], [8.87, 3.83, 1.51], [9.89, 9.15, 3.81], [1.74, 9.35, 4.75], [10.39, 7.71, 1.63], [2.95, 10.19, 0.42], [2.18, 5.91, 1.73], [8.99, 5.96, 0.33], [0.46, 9.78, 0.02], [8.53, 0.25, 10.08], [4.37, 0.83, 7.57], [4.72, 7.61, 5.06], [0.32, 5.63, 5.86], [2.82, 2.75, 4.2], [6.94, 3.66, 5.75], [8.39, 6.07, 6.3]], "P": [[5.77, 9.44, 4.29], [9.49, 6.83, 4.48], [9.17, 10.11, 8.08], [9.73, 2.69, 3.25], [8.31, 2.47, 10.2], [2.97, 7.61, 3.37], [3.3, 3.98, 2.25], [8.03, 8.22, 1.64], [6.41, 1.83, 7.24], [2.73, 0.54, 3.84], [0.72, 2.93, 9.59]]}}, "density": {"method": "The volume that VASP's r²SCAN gave after the learned potential's quench.", "known_error": "Against 31 measured amorphous metals it was 3% high on average, and its root-mean-square error in a change was 9%.", "g_per_cm3": 7.63}}